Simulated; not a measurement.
{"material": "amorphous Ti₀.₉Zr₀.₁O₂ on GaN", "family": "amorphous insulators on GaN and silicon carbide", "design": {"channel": "GaN", "host": "Ti", "guest": "Zr", "share": 0.1, "nitrogen": 0}, "what": "one cell of amorphous Ti₀.₉Zr₀.₁O₂", "formula": "Ti31Zr3O68", "method": "Quenched from the melt with the learned potential PET-MAD, which also gave the vibrations, and relaxed with its cell in r²SCAN (our DFT code). The gap with vibrations is from one snapshot, so its difference from the gap at rest is noisy. A gap is at Γ. It passes over one filled level for every 20 anions, and up to as many empty ones that are spread over fewer than ten atoms. The number of empty levels that are passed over is 0 in r²SCAN, 0 in HSE06, and in dielectric-dependent PBE0 0 at rest and 1 in the snapshot. So those four gaps may not all end on the same level. With no empty level passed over in each, and the same filled ones, the gaps would be 3.16, 4.35, 4.75 and 4.37 eV. Our DFT code is version 0.2.0, and VASP is version 6.6.1, in our patched build r10. PET-MAD gives forces in two ways, as the gradient of its energy and by a quicker direct prediction, which needn't agree with it. This cell was quenched with the gradient, and the glasses in the method's own check against measurements with the direct forces. The optical permittivity is from r²SCAN in VASP.", "check_against_measurements": {"summary": "Barriers for holes were compared with 18 photoemission values from three groups, mostly of simple oxides on GaN. A change of insulator within one group's values was 0.63 eV off, against 1.03 eV for predicting no change, but among the metal oxides alone it was hardly better than predicting no change. Barriers for electrons failed the same check (1.6 eV off, no better than no change), and oxynitrides, the interface's own dipole and the other properties are unchecked.", "properties": {"barrier for holes": {"bar": "missed, with an error in a change of 0.63 eV, where 0.5 was allowed and predicting no change gives 1.03", "least_change_taken_as_resolved": "0.65 eV"}}, "failed": {"barrier for electrons": "an error in a change of 1.63 eV, against a bar of 0.50 and 1.60 for predicting no change"}}, "known_limit": "Against 12 measured cases on GaN and SiC, ten of this method's conduction edges were within about 0.8 eV, as often high as low. MgO's was about 3 eV too low, and that of an oxide of Al and Ti 1.5 eV too high. So a change in the barrier for electrons between insulators was no better than predicting none.", "caveats": ["By our own rule, a cell is partly crystallised if its cations' strongest Bragg peak is over half a perfect crystal's. Glassy ones have 0.15 to 0.4 of it, and some lie between.", "The hybrid's gaps of these glasses can miss those of real films by about 2 eV either way. Silica's is 9.9 eV against a measured 8.9 (Afanas'ev and Stesmans, 2000), and MgO's barriers on GaN are 2.3 eV for holes and 0.1 for electrons, against a measured 1.2 and 2.8 (Supardan and colleagues, 2019)."], "quench_ps": 14.4, "partly_crystallised": false, "density_g_cm3": 3.606, "optical_permittivity_zz": 4.727, "gap_ev": {"r2scan": 3.163, "hse06": 4.353, "dielectric_dependent_pbe0": 4.755, "dielectric_dependent_pbe0_with_vibrations": 4.604}, "cations": {"Ti": {"anions_around": 5.581, "median_bond_angstrom": 1.936}, "Zr": {"anions_around": 6.333, "median_bond_angstrom": 2.117}}, "largest_force_left_ev_angstrom": 0.028, "structure_from_learned_potential": {"lattice_angstrom": [[10.966, 0.0, 0.0], [0.0, 10.966, 0.0], [0.0, 0.0, 10.966]], "sites_fractional": [["Ti", 0.1299, 0.9114, 0.5252], ["O", 0.1864, 0.8895, 0.8202], ["Ti", 0.7674, 0.2671, 0.1348], ["O", 0.3458, 0.6288, 0.5623], ["Ti", 0.7229, 0.0541, 0.7689], ["O", 0.0908, 0.2063, 0.7207], ["O", 0.291, 0.9151, 0.5877], ["Ti", 0.2292, 0.6111, 0.7003], ["O", 0.409, 0.5689, 0.9821], ["O", 0.2066, 0.7139, 0.1507], ["O", 0.8542, 0.6614, 0.7252], ["Ti", 0.3579, 0.407, 0.9491], ["O", 0.9089, 0.7523, 0.9449], ["O", 0.1316, 0.2685, 0.1538], ["O", 0.5782, 0.2446, 0.5997], ["Ti", 0.838, 0.4806, 0.3481], ["Ti", 0.3449, 0.9105, 0.7734], ["Ti", 0.9565, 0.668, 0.5919], ["Ti", 0.1914, 0.3449, 0.7299], ["Ti", 0.4791, 0.7057, 0.9075], ["O", 0.8269, 0.1888, 0.7421], ["O", 0.9355, 0.5246, 0.4968], ["O", 0.1639, 0.5758, 0.3969], ["O", 0.431, 0.4759, 0.2475], ["O", 0.8606, 0.7684, 0.507], ["O", 0.0732, 0.2605, 0.4702], ["O", 0.3175, 0.2854, 0.6374], ["O", 0.0351, 0.5444, 0.0215], ["O", 0.4189, 0.8686, 0.9261], ["Ti", 0.8498, 0.7951, 0.2952], ["O", 0.5143, 0.8321, 0.4909], ["Zr", 0.8378, 0.3462, 0.8594], ["Ti", 0.7654, 0.8405, 0.9882], ["Ti", 0.2168, 0.0857, 0.0998], ["O", 0.0154, 0.8188, 0.3029], ["O", 0.3083, 0.0726, 0.7843], ["O", 0.8253, 0.8423, 0.1434], ["Ti", 0.331, 0.5488, 0.4099], ["Ti", 0.9585, 0.6138, 0.8862], ["O", 0.3405, 0.7159, 0.7739], ["Ti", 0.1581, 0.858, 0.2301], ["O", 0.428, 0.0861, 0.0539], ["O", 0.5833, 0.1, 0.8438], ["Ti", 0.3429, 0.6273, 0.1509], ["O", 0.0949, 0.0316, 0.2043], ["O", 0.832, 0.2458, 0.5083], ["O", 0.8607, 0.1739, 0.2339], ["O", 0.4704, 0.9716, 0.2663], ["Ti", 0.6974, 0.8413, 0.5246], ["Ti", 0.4862, 0.7138, 0.6381], ["O", 0.254, 0.3784, 0.3685], ["O", 0.7286, 0.9727, 0.622], ["O", 0.8228, 0.6268, 0.2873], ["O", 0.2837, 0.4869, 0.7918], ["O", 0.7177, 0.3977, 0.231], ["Ti", 0.0886, 0.4384, 0.4433], ["O", 0.6221, 0.1752, 0.14], ["O", 0.0498, 0.9897, 0.659], ["O", 0.2123, 0.3197, 0.9137], ["Ti", 0.5403, 0.2054, 0.966], ["Ti", 0.3956, 0.9388, 0.4402], ["O", 0.7222, 0.8797, 0.3684], ["O", 0.3089, 0.1673, 0.2399], ["O", 0.6539, 0.6881, 0.6091], ["O", 0.6952, 0.4481, 0.4498], ["O", 0.6222, 0.9196, 0.0546], ["O", 0.1437, 0.459, 0.6115], ["O", 0.6562, 0.7211, 0.9083], ["Ti", 0.4324, 0.2601, 0.5245], ["O", 0.3728, 0.6742, 0.3151], ["Ti", 0.146, 0.0491, 0.8069], ["Ti", 0.7036, 0.6001, 0.7749], ["O", 0.272, 0.9311, 0.1139], ["Ti", 0.4679, 0.9076, 0.0878], ["O", 0.0749, 0.6434, 0.7569], ["Ti", 0.4747, 0.1308, 0.2216], ["O", 0.4171, 0.3106, 0.0848], ["O", 0.5206, 0.2536, 0.3427], ["O", 0.9766, 0.3951, 0.3074], ["Ti", 0.5597, 0.4102, 0.3323], ["O", 0.4628, 0.4325, 0.4746], ["O", 0.7987, 0.9655, 0.882], ["Ti", 0.7147, 0.3337, 0.5756], ["O", 0.2414, 0.4659, 0.1005], ["O", 0.9135, 0.3176, 0.036], ["O", 0.5071, 0.8527, 0.7195], ["O", 0.012, 0.4039, 0.8403], ["O", 0.4106, 0.0959, 0.4766], ["O", 0.7364, 0.4301, 0.7115], ["O", 0.2384, 0.8996, 0.3718], ["Ti", 0.2899, 0.3421, 0.2068], ["O", 0.4664, 0.7367, 0.1001], ["O", 0.8014, 0.5273, 0.903], ["Ti", 0.0747, 0.3877, 0.0115], ["O", 0.4733, 0.3227, 0.8676], ["O", 0.6988, 0.2818, 0.9668], ["O", 0.0244, 0.041, 0.439], ["Zr", 0.0261, 0.1822, 0.2982], ["O", 0.0999, 0.7553, 0.5576], ["O", 0.5317, 0.5971, 0.7704], ["Zr", 0.9759, 0.1503, 0.5848], ["O", 0.1213, 0.0923, 0.9643]]}, "structure_after_r2scan": {"lattice_angstrom": [[10.737, 0.323, 0.331], [0.323, 11.038, 0.077], [0.331, 0.077, 11.076]], "sites_fractional": [["Ti", 0.1301, 0.9093, 0.5528], ["O", 0.1878, 0.9059, 0.8361], ["Ti", 0.7614, 0.2551, 0.1365], ["O", 0.3544, 0.6395, 0.5628], ["Ti", 0.7189, 0.0536, 0.7675], ["O", 0.0877, 0.2139, 0.7263], ["O", 0.2908, 0.9241, 0.5949], ["Ti", 0.2307, 0.6274, 0.716], ["O", 0.4117, 0.5688, 0.9683], ["O", 0.2228, 0.7226, 0.1657], ["O", 0.8944, 0.6308, 0.7161], ["Ti", 0.3526, 0.4169, 0.9236], ["O", 0.8942, 0.7241, 0.9499], ["O", 0.1301, 0.2739, 0.156], ["O", 0.571, 0.2571, 0.6065], ["Ti", 0.8239, 0.4899, 0.3369], ["Ti", 0.3514, 0.9161, 0.7819], ["Ti", 0.9788, 0.6561, 0.5672], ["Ti", 0.1777, 0.3606, 0.7229], ["Ti", 0.4868, 0.7053, 0.9023], ["O", 0.8216, 0.1847, 0.7417], ["O", 0.9099, 0.5205, 0.4825], ["O", 0.1265, 0.6016, 0.4338], ["O", 0.4488, 0.4286, 0.2019], ["O", 0.8841, 0.7765, 0.508], ["O", 0.0721, 0.2725, 0.4793], ["O", 0.3004, 0.2806, 0.6196], ["O", 0.0043, 0.506, 0.0407], ["O", 0.4245, 0.8684, 0.9263], ["Ti", 0.8516, 0.8049, 0.272], ["O", 0.524, 0.8223, 0.4851], ["Zr", 0.8173, 0.3423, 0.8547], ["Ti", 0.7674, 0.8408, 0.9772], ["Ti", 0.2427, 0.1075, 0.1024], ["O", 0.0131, 0.8379, 0.2863], ["O", 0.3143, 0.0796, 0.7847], ["O", 0.8322, 0.8627, 0.127], ["Ti", 0.3029, 0.5575, 0.4312], ["Ti", 0.9612, 0.585, 0.8952], ["O", 0.3501, 0.7229, 0.7736], ["Ti", 0.1685, 0.8738, 0.239], ["O", 0.4313, 0.0755, 0.0747], ["O", 0.5759, 0.0964, 0.8539], ["Ti", 0.3499, 0.6172, 0.1421], ["O", 0.1234, 0.0536, 0.2286], ["O", 0.8309, 0.2479, 0.504], ["O", 0.8594, 0.1674, 0.237], ["O", 0.4601, 0.947, 0.2711], ["Ti", 0.7128, 0.8462, 0.5253], ["Ti", 0.4953, 0.7155, 0.6347], ["O", 0.227, 0.4162, 0.3446], ["O", 0.7276, 0.9775, 0.6199], ["O", 0.8199, 0.638, 0.2767], ["O", 0.3056, 0.479, 0.7624], ["O", 0.7212, 0.3959, 0.2238], ["Ti", 0.0687, 0.4373, 0.4333], ["O", 0.6072, 0.1748, 0.1482], ["O", 0.0492, 0.9992, 0.6776], ["O", 0.1993, 0.3401, 0.8958], ["Ti", 0.5286, 0.2027, 0.9778], ["Ti", 0.3983, 0.927, 0.4408], ["O", 0.7333, 0.8905, 0.3685], ["O", 0.3271, 0.1872, 0.2561], ["O", 0.6766, 0.6958, 0.6075], ["O", 0.6753, 0.4576, 0.4394], ["O", 0.62, 0.9128, 0.0531], ["O", 0.122, 0.483, 0.621], ["O", 0.6611, 0.7314, 0.8875], ["Ti", 0.4347, 0.2531, 0.5209], ["O", 0.3839, 0.6266, 0.3111], ["Ti", 0.1493, 0.0669, 0.8203], ["Ti", 0.7205, 0.6045, 0.7644], ["O", 0.2707, 0.9373, 0.1084], ["Ti", 0.4624, 0.8985, 0.0939], ["O", 0.1147, 0.6311, 0.8358], ["Ti", 0.4808, 0.116, 0.2589], ["O", 0.3599, 0.2769, 0.0431], ["O", 0.5514, 0.2431, 0.3581], ["O", 0.9704, 0.3917, 0.3044], ["Ti", 0.553, 0.4005, 0.3214], ["O", 0.4299, 0.4185, 0.4553], ["O", 0.8066, 0.959, 0.8673], ["Ti", 0.7068, 0.3448, 0.5654], ["O", 0.2469, 0.4823, 0.0906], ["O", 0.9035, 0.2837, 0.0219], ["O", 0.5106, 0.8572, 0.7073], ["O", 0.9919, 0.4047, 0.8363], ["O", 0.429, 0.0866, 0.4544], ["O", 0.7429, 0.43, 0.6982], ["O", 0.2372, 0.8805, 0.3888], ["Ti", 0.2852, 0.356, 0.1903], ["O", 0.4748, 0.7248, 0.0915], ["O", 0.7804, 0.5196, 0.8991], ["Ti", 0.0572, 0.3561, 0.009], ["O", 0.4907, 0.3333, 0.871], ["O", 0.6887, 0.2733, 0.9752], ["O", 0.0294, 0.0469, 0.4572], ["Zr", 0.0174, 0.1845, 0.3136], ["O", 0.1131, 0.7521, 0.6127], ["O", 0.5457, 0.5992, 0.7616], ["Zr", 0.9749, 0.1578, 0.5991], ["O", 0.1381, 0.1181, 0.9773]]}, "run_times": ["r²SCAN and HSE06 on the channel's crystal in our DFT code (4 atoms): 11 s on 16 vCPUs (Intel Xeon).", "melt and quench of the insulator on the channel with PET-MAD, 10 runs (288 atoms): 805 to 1,889 s each on 16 vCPUs (AMD EPYC, Intel Xeon).", "r²SCAN relaxation of the stack in our DFT code, 10 runs (378 atoms): 375 to 656 s each on 16 vCPUs (AMD EPYC, Intel Xeon).", "melt, quench and vibrations of the glass with PET-MAD, on its energy's gradient, 6 runs (102 atoms): 3,658 to 3,861 s each on 4 vCPUs (AMD EPYC).", "r²SCAN relaxation of the glass in our DFT code, 6 runs (102 atoms): 208 to 464 s each on 16 vCPUs (AMD EPYC, Intel Xeon).", "levels of the glass in our DFT code, once with HSE06 and twice with dielectric-dependent PBE0, 6 runs (102 atoms): 257 to 1,268 s each on 16 vCPUs (AMD EPYC, Intel Xeon)."]}